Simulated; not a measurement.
{"formula": "SrCuScS3", "space_group": "Cmcm", "property": "lattice thermal conductivity", "of": {"temperature_K": 300}, "method": {"name": "the phonons' Boltzmann equation with three-phonon, four-phonon and isotope scattering, and wave-like tunnelling between branches, on forces from r²SCAN", "program": "The DFT code, phono3py 4.13 and FourPhonon 1.3, with our own scripts for the force constants", "known_error": "In our test of r²SCAN near 300 K on 44 crystals that are bonded in three dimensions, it lay typically 13% above single crystals' measured values and 50% above polycrystals', and one in ten was off by a factor of 2."}, "notes": ["The crystal is taken as perfectly ordered, and any mixing of its elements on one kind of site, as in a solid solution, would usually lower the conductivity, and greatly if their masses differ widely.", "The conductivity is a mean over directions, for the perfect lattice as it is at 0 K, whether or not that survives to this temperature.", "The force constants were fitted to the forces in 118 randomly displaced supercells, with Born charges found by perturbation theory with r²SCAN.", "The strongest bonds set the cubic forces' share, which says little of a loosely held atom.", "The carriers' medians are weighted by the heat that each mode carries, and that of the free path needn't be the product of the other two. These medians follow whichever modes still carry the heat, so more scattering can raise them.", "Branches are counted from the lowest at each wavevector.", "The phonons' mesh has 750 wavevectors, and a listed mode's share of the heat is that of all its equivalent wavevectors together. The modes nearest Γ also stand for the longer waves that the mesh misses, so their shares, and those of the lowest frequencies, depend on the mesh.", "Tunnelling between branches is in the conductivity, and is left out of the shares of the heat and of the medians.", "An element's sites are numbered in the order in which the structure lists them.", "Wavevectors q are in the reciprocal axes of the conventional cell. After ≡ comes the shortest equivalent one.", "The remaining notes are on the crystal's structure and ground state.", "r²SCAN puts Cu's and Ag's filled d levels too high, so such a compound's gap is typically 0.6 to 1.1 eV too narrow, and can close."], "structure": {"cell": {"a": 3.827, "b": 12.906, "c": 9.744}, "sites": [["Sr", "4c", 0, 0.2522, 0.25], ["Cu", "4c", 0, 0.5292, 0.25], ["Sc", "4a", 0, 0, 0], ["S", "4c", 0, 0.9275, 0.25], ["S", "8f", 0, 0.3679, 0.5587]], "relaxed_in": "r²SCAN", "starting_structure": "a calculated one, made by putting other elements into a structure from the Materials Project or the Crystallography Open Database and relaxing it with the learned potential PET-OMat"}, "values": {"conductivity_W_per_m_K": 2.8, "conductivity_by_axis_W_per_m_K": {"a": 4.0, "b": 2.1, "c": 2.2}, "isotopically_pure_conductivity_W_per_m_K": 2.8, "conductivity_in_100_nm_grains_W_per_m_K": 2.1, "conductivity_by_axis_within_one_100_nm_grain_W_per_m_K": {"a": 3.2, "b": 1.3, "c": 1.9}, "frequency_below_which_heat_is_carried_in_100_nm_grains_cm-1": {"50%": 86, "90%": 200}, "percent_of_heat_by_the_lowest_three_branches_in_100_nm_grains": 44, "lattice_thermal_diffusivity_mm2_per_s": 1.5, "isochoric_heat_capacity_MJ_per_m3_K": 1.9, "heat_carriers": {"median_free_path_nm": 14, "median_speed_km_per_s": 2.8, "median_lifetime_ps": 6.0, "percent_of_heat_capacity_that_carries_half_the_heat": 1.3}, "frequency_below_which_heat_is_carried_cm-1": {"50%": 60, "90%": 189}, "percent_of_heat_by_frequency_cm-1": {"0 to 25": 13, "25 to 50": 27, "50 to 75": 16, "75 to 100": 12, "100 to 125": 7, "125 to 150": 5, "150 to 175": 7, "175 to 200": 5, "200 to 225": 2, "225 to 250": 2, "over 250": 4}, "percent_of_heat_by_branch": {"1": 14, "2": 19, "3": 24, "4": 4, "5": 4, "6": 3, "7 to 36": 32}, "modes_that_carry_the_most_heat": [{"branch": 3, "at": "q = (0, 1/5, 0)", "equivalent_wavevectors": 2, "frequency_cm-1": 26, "speed_km_per_s": 5.0, "lifetime_ps": 72, "percent_of_heat": 4.9}, {"branch": 3, "at": "q = (1/15, 0, 0)", "equivalent_wavevectors": 2, "frequency_cm-1": 35, "speed_km_per_s": 5.8, "lifetime_ps": 39, "percent_of_heat": 4.2}, {"branch": 2, "at": "q = (1/15, 1/5, 0)", "equivalent_wavevectors": 4, "frequency_cm-1": 25, "speed_km_per_s": 3.1, "lifetime_ps": 65, "percent_of_heat": 3.2}, {"branch": 3, "at": "q = (1/15, 1/5, 1/5)", "equivalent_wavevectors": 8, "frequency_cm-1": 52, "speed_km_per_s": 4.4, "lifetime_ps": 10, "percent_of_heat": 2.0}, {"branch": 1, "at": "q = (0, 1/5, 1/5)", "equivalent_wavevectors": 4, "frequency_cm-1": 25, "speed_km_per_s": 3.2, "lifetime_ps": 28, "percent_of_heat": 1.8}, {"branch": 2, "at": "q = (0, 0, 1/5)", "equivalent_wavevectors": 2, "frequency_cm-1": 22, "speed_km_per_s": 3.1, "lifetime_ps": 44, "percent_of_heat": 1.7}, {"branch": 3, "at": "q = (0, 2/5, 0)", "equivalent_wavevectors": 2, "frequency_cm-1": 52, "speed_km_per_s": 4.7, "lifetime_ps": 33, "percent_of_heat": 1.7}, {"branch": 1, "at": "q = (1/15, 0, 0)", "equivalent_wavevectors": 2, "frequency_cm-1": 18, "speed_km_per_s": 3.1, "lifetime_ps": 53, "percent_of_heat": 1.6}], "heat_capacity_weighted_anharmonic_linewidth_percent_of_frequency": 2.5, "cubic_forces_at_classical_thermal_displacements_percent_of_harmonic": 21, "four_phonon_percent_of_heat_carrying_phonons_scattering": 11, "tunnelling_percent_of_conductivity": 7}, "ground_state": {"method": "r²SCAN", "program": "dft", "energy_above_hull_meV_per_atom": 0, "magnetic_order": "none"}, "notes_on_the_results": {"notes": ["The conductivity would be 15% higher without four-phonon scattering, and 1% lower in the relaxation-time approximation.", "Our own correction for the longest sound waves, which phono3py's mesh samples poorly, gives 11% of the conductivity.", "The grains' walls are taken to scatter every phonon. The conductivity in grains includes 0.20 W/(m K) of tunnelling, which was calculated again with the walls' scattering added to the modes' widths. The values by axis within one grain include tunnelling.", "Tunnelling isn't calculated again for the mean values without four-phonon scattering and with one isotope of each element, but is held at 0.20 W/(m K).", "By the fitted force constants, the lowest optical mode at Γ is 69 cm⁻¹, moving the atoms mostly along c, with 54% of its kinetic energy on Sr, 18% on S (12% on S2), 14% on Cu and 14% on Sc; and the lowest mode of the waves that double the cell, at the zone-boundary point q = (1, 0, 0) ≡ (0, 1, 0), is 23 cm⁻¹, moving the atoms mostly along c, with 33% of its kinetic energy on Sr, 31% on S (22% on S2), 19% on Sc and 17% on Cu. Under 40 cm⁻¹ the fit can be off by tens of cm⁻¹, and can hide a weak instability. A mode can be low because its atoms are heavy, so these shares needn't show which atom is held most loosely.", "A separate calculation of its harmonic spectrum, by frozen waves, found no imaginary mode at its own wavevectors."]}, "run_times": {"this_property": ["Drawing of randomly displaced supercells: 2 s on 4 vCPUs (AMD EPYC).", "r²SCAN single point, 104 runs: from 9 s (36 atoms, 12 k-points) to 48 s (60 atoms, 24 k-points) on 16 vCPUs (AMD EPYC), summing to 25 min.", "r²SCAN single point, 18 runs (36 atoms): from 16 s (2×2×2 k-mesh) to 24 s (10 k-points) on 4 vCPUs (AMD EPYC), summing to 6.2 min.", "r²SCAN DFPT permittivity and Born charges with their ground state (12 atoms, 96 k-points, further k-points of its own for the field's response): 32 s on 16 vCPUs (AMD EPYC).", "phono3py and FourPhonon, phonon Boltzmann transport with three-phonon scattering and randomly sampled four-phonon processes, after a fit of force constants to given forces (12 atoms, 750 three-phonon q-points): 4.7 min on 16 vCPUs (AMD EPYC).", "Together these used 8.5 vCPU-hours."]}}